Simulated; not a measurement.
{"formula": "Ba11GaSb9", "space_group": "Iba2", "property": "electric field gradients and quadrupole couplings", "method": {"name": "r²SCAN+rVV10", "program": "dft", "known_error": "In our tests on 74 crystals, 83 quadrupole couplings of various elements lay typically 10% from the measured ones, and within 25% four times in five, though small ones can be far off."}, "notes": ["The gradients are for atoms at rest. Vzz is the tensor's principal value of largest size. A coupling is the size of eQVzz/h, for the isotope's tabulated quadrupole moment Q (Stone, IAEA, INDC(NDS)-0833, 2021). A site's number counts its element's sites in the structure's order.", "Spin–orbit coupling is left out, which can move the gradients at and beside Sb. In our tests it moved some heavy elements' by next to nothing, and Bi's in Bi₂Se₃ by over half.", "The remaining notes are on the crystal's structure and ground state.", "Without spin–orbit coupling, a narrow gap in r²SCAN+rVV10 of a compound of Sb, Te, Hg or Tl can be too wide as well as too narrow."], "caution": "Some of these results are doubtful; see the notes after them.", "values": {"sites": {"Ba1": {"Vzz_1e21_V_per_m2": -13.3, "asymmetry": 0.67, "isotope": "137Ba", "quadrupole_coupling_size_MHz": 75.8, "highest_NQR_line_MHz": 40.6}, "Ba2": {"Vzz_1e21_V_per_m2": -8.33, "asymmetry": 0.99, "isotope": "137Ba", "quadrupole_coupling_size_MHz": 47.6, "highest_NQR_line_MHz": 27.4}, "Ba3": {"Vzz_1e21_V_per_m2": -10.9, "asymmetry": 0.67, "isotope": "137Ba", "quadrupole_coupling_size_MHz": 62.5, "highest_NQR_line_MHz": 33.5}, "Ba4": {"Vzz_1e21_V_per_m2": -12.1, "asymmetry": 0.16, "isotope": "137Ba", "quadrupole_coupling_size_MHz": 69.2, "highest_NQR_line_MHz": 34.8}, "Ba5": {"Vzz_1e21_V_per_m2": -10.8, "asymmetry": 0.86, "isotope": "137Ba", "quadrupole_coupling_size_MHz": 61.4, "highest_NQR_line_MHz": 34.3}, "Ba6": {"Vzz_1e21_V_per_m2": -7.28, "asymmetry": 0.77, "isotope": "137Ba", "quadrupole_coupling_size_MHz": 41.5, "highest_NQR_line_MHz": 22.7}, "Ga": {"Vzz_1e21_V_per_m2": 1.81, "asymmetry": 0.9, "isotope": "69Ga", "quadrupole_coupling_size_MHz": 7.47, "highest_NQR_line_MHz": 4.21}, "Sb1": {"Vzz_1e21_V_per_m2": 9.84, "asymmetry": 0.37, "Vzz_axis": "at 82° to its shortest bond (to Ba)", "isotope": "121Sb", "quadrupole_coupling_size_MHz": 129, "highest_NQR_line_MHz": 37.8}, "Sb2": {"Vzz_1e21_V_per_m2": 34.5, "asymmetry": 0.56, "Vzz_axis": "towards a neighbouring Sb", "isotope": "121Sb", "quadrupole_coupling_size_MHz": 452, "highest_NQR_line_MHz": 129}, "Sb3": {"Vzz_1e21_V_per_m2": 23.3, "asymmetry": 0.31, "Vzz_axis": "towards a neighbouring Ga", "isotope": "121Sb", "quadrupole_coupling_size_MHz": 306, "highest_NQR_line_MHz": 90.1}, "Sb4": {"Vzz_1e21_V_per_m2": 32.9, "asymmetry": 0.24, "Vzz_axis": "towards a neighbouring Ga", "isotope": "121Sb", "quadrupole_coupling_size_MHz": 432, "highest_NQR_line_MHz": 128}, "Sb5": {"Vzz_1e21_V_per_m2": 8.05, "asymmetry": 0.91, "Vzz_axis": "at 86° to its shortest bond (to Ba)", "isotope": "121Sb", "quadrupole_coupling_size_MHz": 106, "highest_NQR_line_MHz": 28.4}}}, "structure": {"cell": {"a": 13.005, "b": 13.614, "c": 18.451}, "sites": [["Ba", "4a", 0, 0, 0], ["Ba", "8c", 0.0717, 0.2753, 0.0272], ["Ba", "8c", 0.0955, 0.2688, 0.3411], ["Ba", "8c", 0.1531, 0.168, 0.6841], ["Ba", "8c", 0.1858, 0.4389, 0.8169], ["Ba", "8c", 0.1845, 0.4463, 0.5586], ["Ga", "4a", 0, 0, 0.2879], ["Sb", "4b", 0, 0.5, 0.4348], ["Sb", "8c", 0.0327, 0.4001, 0.1882], ["Sb", "8c", 0.1193, 0.1062, 0.1853], ["Sb", "8c", 0.1357, 0.1292, 0.8682], ["Sb", "8c", 0.1808, 0.1796, 0.5019]], "relaxed_in": "r²SCAN+rVV10", "starting_structure": "a guess, made by putting other elements into a known structure and scaling its cell"}, "ground_state": {"method": "r²SCAN+rVV10", "program": "dft", "energy_above_hull_meV_per_atom": 7, "magnetic_order": "none"}, "notes_on_the_results": {"notes": ["By Löwdin's projections, Sb2's p orbital along the axis of Vzz holds 0.97 electrons, and the two across it 1.38 each on average; Sb3's p orbital along the axis of Vzz holds 1.10 electrons, and the two across it 1.37 each on average; Sb4's p orbital along the axis of Vzz holds 1.03 electrons, and the two across it 1.37 each on average. These counts move charge from anions to cations, so they compare only between sites with like neighbours, and to about 0.03 electron. In our tests such counts followed large changes of a gradient, but not always those of about 10%.", "Where the asymmetry is near 1, Vzz's sign and axis say little."]}, "run_times": {"this_property": ["r²SCAN+rVV10 single point with electric field gradients (42 atoms, 3×3×3 k-mesh): 2.3 min on 16 vCPUs (Intel Xeon).", "r²SCAN+rVV10 single point (42 atoms, 3×3×3 k-mesh): 1.8 min on 16 vCPUs (Intel Xeon).", "Together these used 65 vCPU-minutes."]}}